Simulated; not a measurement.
{"formula": "GeS2", "space_group": "Fdd2", "property": "relaxed structure and ground state", "method": {"name": "r²SCAN", "program": "dft", "in_general": "The crystal is relaxed with density functional theory in a plane-wave PAW code, using r²SCAN, a meta-GGA functional, with spin. DFT starts from a learned potential's guess (PET-MAD or PET-OMat) where that lies near the starting structure, and from the starting structure too where the guess goes far. A few collinear magnetic orders are tried wherever a moment survives, and the relaxation keeps the starting symmetry unless such an order lowers it. All this is at 0 K, for perfectly ordered crystals, without zero-point energy, spin–orbit coupling, a Hubbard U or long-range dispersion forces."}, "structure": {"cell": {"a": 11.637, "b": 22.697, "c": 7.318}, "sites": [["Ge", "8a", 0, 0, 0], ["Ge", "16b", 0.1201, 0.113, 0.2557], ["S", "16b", 0.049, 0.4267, 0.3122], ["S", "16b", 0.0673, 0.3715, 0.7925], ["S", "16b", 0.0911, 0.2728, 0.4051]], "relaxed_in": "r²SCAN", "starting_structure": "a calculated one from the Materials Project", "before_relaxation": {"space_group": "Fdd2", "cell": {"a": 11.668, "b": 22.674, "c": 7.262}, "sites": [["Ge", "8a", 0, 0, 0], ["Ge", "16b", 0.1211, 0.1128, 0.2565], ["S", "16b", 0.0483, 0.4265, 0.3112], ["S", "16b", 0.0655, 0.3714, 0.795], ["S", "16b", 0.0912, 0.2724, 0.4061]]}}, "values": {"volume_Å3_per_atom": 26.84, "density_g_per_cm3": 2.82, "formation_energy_eV_per_atom": -0.4, "cohesive_energy_eV_per_atom": 3.66, "band_gap_eV": 2.79, "least_direct_gap_eV": 2.88, "magnetic_order": "none"}, "notes_on_the_results": {"notes": ["Relaxed GeS₂: space group Fdd2, 18 atoms in the primitive cell, 26.84 Å³ per atom, 2.82 g/cm³", "Neighbours: Ge1 has 4 S at 2.23 Å [GeS₄ tetrahedron, angles 104 to 119°]. Ge2 has 4 S (1 at 2.22 and 3 at 2.23 Å) [GeS₄ tetrahedron, angles 101 to 114°]. S1 has 2 Ge at 2.23 Å (102° apart). S2 has 2 Ge at 2.23 Å (103° apart). S3 has 2 Ge at 2.22 and 2.23 Å (102° apart). The shortest Ge–Ge distance is 3.46 Å.", "Formation energy: −0.400 eV per atom, from Ge (space group Fd-3m) and orthorhombic S₈ (space group Fddd).", "Magnetism: no moments survive from a start with parallel spins.", "Band gap (r²SCAN): 2.79 eV, indirect, from a point near k = (1, 1, 0.22) to a point near k = (0, 0.46, 0.15). The least direct gap is 2.88 eV, at a point near k = (0.09, 0.39, 0.16). Here k is in the reciprocal axes of the conventional cell."]}, "run_times": {"this_calculation": ["The learned potential PET-MAD, first guess at the structure, which DFT may not use (18 atoms): 12 s on 4 vCPUs (AMD EPYC).", "r²SCAN single point, 2 runs (18 atoms): 22 s (96 k-points) and 32 s (20 k-points, spin-polarised) on 4 vCPUs (AMD EPYC).", "r²SCAN relaxation (18 atoms, 20 k-points, 7 steps): 23 s on 4 vCPUs (AMD EPYC 9R45).", "r²SCAN single point with band energies, 4 runs (18 atoms, 20 k-points): from 36 s (bands at 40 k-points) to 1.8 min (bands at 60 k-points) on 4 vCPUs (Intel Xeon), summing to 5.0 min.", "Together these used 26 vCPU-minutes."]}}